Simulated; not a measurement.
{"formula": "Ti4GeN3", "space_group": "P6_3/mmc", "property": "optical response and colour of a metal", "method": {"name": "r²SCAN", "program": "dft", "known_error": "In our tests on 21 metals, its reflectance near 633 nm missed the measured one by 4 percentage points in the median, but by 19 to 28 in copper, TiN and AuAl₂, and in an earlier test by 38 in VN."}, "notes": ["The spectrum is that of independent particles, without local fields or spin–orbit coupling. The free electrons' damping isn't calculated, but taken as 0.1 eV. The transitions between bands are smeared by 0.1 eV, and their lifetimes, which would smooth peaks and dips, are left out.", "A reflectance is a flat surface's at normal incidence, and the colour is that of its mirror reflection in daylight. They and ε are means over polarisations. The film is free-standing and has that mean ε, and the sunlight is AM1.5G. The sphere is far smaller than the wavelength, and a value for a range is a mean over photon energy.", "The lowest plasmon is taken as the first energy at which ε₁ rises through zero with an ε₂ under 2, or under 5 if that zero is sharp. The strongest peak of energy loss can lie far higher. Over 8 eV ε₁ often grazes zero, so the plasmon can be many eV wide, and another zero could have counted. Its energy hasn't been tested against measurement."], "structure": {"cell": {"a": 3.008, "c": 22.652}, "sites": [["Ti", "4e", 0, 0, 0.1582], ["Ti", "4f", "1/3", "2/3", 0.055], ["Ge", "2c", "1/3", "2/3", 0.25], ["N", "2a", 0, 0, 0], ["N", "4f", "1/3", "2/3", 0.6078]], "relaxed_in": "r²SCAN", "starting_structure": "a calculated one, made by putting other elements into a structure from the Materials Project or the Crystallography Open Database and relaxing it with the learned potential PET-OMat"}, "values": {"unscreened_plasma_energy_of_free_electrons_eV": 4.33, "least_unscreened_plasma_energy_over_polarisations_eV": 4.04, "polarisation_of_plasmon_and_onset": "none, as they are those of the mean ε", "lowest_plasmon_eV": 16.14, "interband_onset_eV": null, "reflectance_percent": {"450 nm": 55, "550 nm": 71, "633 nm": 70, "650 nm": 69}, "permittivity_at_633_nm": {"ε1": -14, "ε2": 25}, "interband_ε2": {"0.5 eV": 46, "0.75 eV": 50, "1 eV": 46, "1.25 eV": 39, "1.5 eV": 34, "2 eV": 23, "3 eV": 7.0, "5 eV": 8.7}, "plasmonic_quality_−ε1/ε2_at_633_nm": 0.57, "colour_CIELAB": {"L*": 87, "a*": -5, "b*": 12, "C*": 13}, "sunlight_absorbed_by_an_opaque_piece_percent": 35, "daylight_through_a_10_nm_film_percent": 23, "width_of_hyperbolic_range_eV": 0.0, "absorption_of_a_small_sphere_in_water_um2_per_um3": {"400 to 700 nm": 22, "700 to 1350 nm": 3.8}, "mean_interband_ε2_from_800_to_2500_nm": 44}, "ground_state": {"method": "r²SCAN", "program": "dft", "energy_above_hull_meV_per_atom": 10, "magnetic_order": "none"}, "notes_on_the_results": {"notes": ["The free electrons' plasma energy is 4.33 eV (4.5 across c and 4.0 along c). The mean ε₁ first rises through zero at 3.37 eV, but with an ε₂ of 6.3 that is too damped to count as a plasmon. The lowest zero that is sharp, or has little loss, is the plasmon at 16.14 eV.", "Up to 8 eV, the mean ε₂ of the transitions between bands has a local peak of 9.6 at 5.6 eV. It is already over 1 at 0.3 eV, the lowest energy that is looked at, so no onset is given. A clear window, in which it stays under 1 just above the plasmon, is looked for only where the plasmon lies under 5 eV.", "At 633 nm, depending on the polarisation, it reflects 67% across c and 75% along c, a contrast of 8 points.", "Between 0.5 and 5 eV, a small sphere of it in water absorbs with its most prominent peak at 3.17 eV, where its cross-section for each volume is 49 μm² per μm³ and ε is −2.5 + 6.5i for the polarisation that absorbs most. The sphere's plasmon needs ε₁ near −3.5 and a small ε₂.", "From 6.34 eV to 6.94 eV, ε₁ is negative for one polarisation and positive for another, and that is the widest of several such stretches. But to count as hyperbolic it has to be larger in size than ε₂ in both, and no such range is 0.05 eV wide. Within that stretch it comes nearest at 6.88 eV, where ε is 0.30 + 8.0i across c and −2.7 + 8.6i along c."]}, "run_times": {"this_property": ["r²SCAN single point with independent-particle optics (16 atoms, 392 k-points, 99 empty bands): 40 min on 4 vCPUs (AMD EPYC)."]}}